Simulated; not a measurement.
{"formula": "Ag3Al4", "space_group": "Imm2", "property": "Bader charges", "method": {"name": "r²SCAN, with Bader's analysis of the density", "program": "our DFT code", "known_error": "In our tests on over 100 crystals, our DFT code's and VASP's mean charges of an element differed by 0.01 e in the median, and by about 0.3 e at most, in perchlorates, where our DFT code's match a calculation with all the electrons."}, "notes": ["Sites are numbered by element in the order of the structure's list, and are given only where an element's atoms differ by 0.05 e or more.", "A Bader charge is not an oxidation state: in a salt it's usually smaller, and in an alloy it also counts how the atoms share the space.", "Our own script averages the atoms' charges, and gives any maximum of the density on a bond between two like atoms of a non-metal or metalloid to those atoms.", "Electrons between the atoms, as in an electride, count as an atom's unless the density has a maximum there."], "caution": "The crystal's structure or ground state is in some doubt; see the notes after the results.", "structure": {"cell": {"a": 2.948, "b": 3.931, "c": 19.802}, "sites": [["Ag", "2a", 0, 0, 0], ["Ag", "2a", 0, 0, 0.1442], ["Ag", "2a", 0, 0, 0.4216], ["Al", "2a", 0, 0, 0.2838], ["Al", "2a", 0, 0, 0.5671], ["Al", "2a", 0, 0, 0.7141], ["Al", "2a", 0, 0, 0.8551]], "relaxed_in": "r²SCAN", "starting_structure": "a calculated one from the Alexandria database"}, "values": {"mean_charges_e": {"Ag": -0.69, "Al": 0.52}, "charges_of_unlike_sites_e": {"Ag1": -0.54, "Ag2": -0.84, "Ag3": -0.71, "Al1": 0.26, "Al2": 0.84, "Al3": 0.37, "Al4": 0.6}, "mean_basin_volumes_Å3": {"Ag": 19.8, "Al": 13.8}}, "ground_state": {"method": "r²SCAN", "program": "our DFT code", "energy_above_hull_meV_per_atom": 46, "magnetic_order": "none"}, "notes_on_the_results": {"notes": ["The remaining notes are on the crystal's structure and ground state.", "Another structure of this formula, one from Alexandria in space group R-3m, lies 31 meV per atom below the crystal."]}, "run_times": {"this_property": ["Our DFT code, r²SCAN single point with Bader charges (7 atoms, 784 k-points): 42 s on 4 vCPUs (Intel Xeon)."]}}